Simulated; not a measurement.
{"material": "amorphous Hf₆₇Zr₂₅Al₈ oxide", "nominal_atomic_percent": {"Al": 2.7, "Hf": 22.64, "O": 66.22, "Zr": 8.45}, "how_its_cells_were_made": "The learned potential PET-MAD-S 1.6 cooled 6 melts of about 100 atoms (starting temperature 4300 to 4500 K) at 95 to 98 K/ps, with its pressure corrected to DFT's, to 45% of their starting temperature, and then to 300 K in a few ps. VASP, in r²SCAN+rVV10 without spin, then relaxed each glass's atoms and volume at 0 K. Springs kept the hot anions from pairing. So fast a quench leaves more disorder than a real glass has, and the composition may really crystallise or unmix.", "cell": "Number 1 of 6. One cell's values scatter about the glass's.", "atoms_in_the_cell": {"Al": 2, "Hf": 23, "O": 67, "Zr": 9}, "structure": {"method": "A learned potential's quench, last relaxed in r²SCAN+rVV10 by our DFT code.", "cubic_cell_side_angstrom": 10.775, "positions_angstrom": {"Al": [[7.12, 2.05, 4.35], [1.46, 9.92, 0.88]], "Hf": [[9.01, 0.02, 9.65], [1.07, 1.3, 8.34], [3.22, 6.59, 0.56], [8.95, 4.34, 3.21], [0.18, 3.47, 0.45], [0.78, 5.96, 3.37], [5.51, 9.79, 0.52], [5.16, 3.52, 2.89], [9.08, 3.12, 8.51], [3.52, 10.06, 3.5], [2.04, 1.96, 3.15], [3.26, 1.56, 0.15], [0.88, 4.24, 6.05], [7.83, 10.59, 6.58], [7.9, 6.31, 6.95], [5.25, 8.25, 6.41], [9.42, 8.19, 1.6], [6.74, 6.08, 1.61], [3.85, 6.63, 3.86], [4.92, 4.39, 6.18], [2.9, 9.07, 9.32], [5.8, 1.2, 8.95], [3.08, 4.39, 9.04]], "O": [[6.49, 7.45, 7.93], [1.93, 2.67, 9.63], [8.97, 3.36, 1.34], [4.44, 8.26, 10.49], [6.84, 10.07, 9.79], [1.46, 3.17, 4.48], [8.06, 1.24, 8.04], [9.63, 10.16, 5.73], [4.15, 4.64, 4.21], [4.06, 6.62, 6.04], [7.02, 0.39, 4.8], [0.08, 9.73, 1.87], [3.02, 10.65, 1.52], [2.62, 6.5, 8.99], [10.1, 1.87, 9.83], [1.02, 8.22, 8.47], [7.8, 4.55, 8.01], [3.54, 8.64, 7.49], [2.73, 8.3, 3.63], [0.63, 5.78, 7.41], [4.51, 9.88, 5.26], [1.72, 0.0, 10.05], [3.59, 2.72, 1.85], [6.12, 4.06, 1.0], [7.21, 2.69, 9.75], [0.14, 4.41, 2.26], [8.57, 6.37, 2.37], [1.24, 1.92, 1.28], [10.71, 7.67, 3.26], [4.93, 4.94, 8.13], [8.4, 0.54, 0.72], [6.89, 4.7, 3.19], [7.11, 6.09, 10.37], [8.71, 9.26, 3.29], [5.76, 10.66, 7.31], [9.26, 7.32, 6.02], [4.44, 2.78, 9.69], [9.29, 8.98, 10.45], [1.64, 5.0, 10.64], [4.18, 10.73, 9.62], [2.78, 4.12, 6.98], [5.36, 9.9, 2.54], [6.44, 1.94, 2.74], [7.1, 8.26, 1.05], [5.55, 7.71, 4.27], [8.65, 2.76, 4.35], [5.68, 2.84, 4.97], [8.39, 9.37, 8.07], [6.49, 5.53, 5.84], [10.57, 10.6, 8.24], [5.24, 2.38, 7.34], [1.5, 0.1, 3.84], [10.21, 5.0, 4.71], [4.83, 6.61, 1.99], [0.97, 8.53, 5.83], [2.0, 8.32, 0.28], [5.53, 1.09, 0.41], [10.08, 4.46, 9.63], [2.48, 5.98, 2.33], [4.31, 5.21, 10.5], [9.2, 7.02, 8.63], [7.11, 8.84, 5.81], [10.47, 6.83, 0.56], [1.89, 5.96, 5.03], [3.73, 1.31, 4.13], [10.73, 2.81, 7.28], [2.62, 0.93, 7.15]], "Zr": [[7.39, 2.14, 0.99], [0.01, 9.48, 4.15], [2.15, 7.11, 6.85], [10.19, 8.63, 7.24], [6.83, 9.28, 3.84], [7.62, 8.01, 9.61], [6.1, 4.47, 9.67], [4.35, 1.02, 6.11], [0.33, 6.37, 9.56]]}}, "density": {"method": "The volume that VASP's r²SCAN+rVV10 gave after the learned potential's quench.", "known_error": "It was 4% from the measured density (root mean square) in 45 oxide glasses and dense films.", "g_per_cm3": 8.03}, "thermal_conductivity": {"method": "Calculated by the harmonic theory of Allen and Feldman, in r²SCAN+rVV10 without spin, by our plane-wave PAW DFT code. That relaxed the cell's atoms again at its volume, to 0.003 eV/Å, and found its force constants by perturbation theory, at 500 eV and Γ. They were interpolated to 4×4×4 wavevectors, with the long-ranged forces of the Born charges. A mode's diffusivity sums its couplings to the others by the heat flux, and we gave that sum's delta function a Gaussian's standard deviation of 1.1 meV, which is four spacings of the lower half of the modes. The modes have Bose–Einstein statistics, and the structure is frozen at every temperature. Anharmonicity, the long free paths of sound waves, any electrons' heat and a film's interfaces are left out.", "known_error": "It usually reads low, and it failed its check on films. For about 55 bulk oxide glasses at room temperature, it gave a median 0.8 of the measured value, and 0.65 to 1.1 for eight in ten. About a quarter of those were measured as diffusivities, which we multiplied by our own heat capacities. For 19 oxide and nitride films the median was 0.8 too, but that range was 0.5 to 1.6, and it predicted the changes between one laboratory's films no better than assuming none. In–Zn and In–Ga–Zn oxides read 0.45 to 0.75, and no oxide of Hf or Zr could be checked. Other temperatures are nearly unchecked, and the cold values can be much lower still, as Si₃N₄'s was at 100 K.", "at_300_k_w_per_m_k": 0.844, "along_x_y_and_z_at_300_k_w_per_m_k": [0.826, 0.81, 0.897], "by_temperature_w_per_m_k": {"100 K": 0.404, "150 K": 0.564, "200 K": 0.688, "250 K": 0.778, "300 K": 0.844, "400 K": 0.927, "500 K": 0.974, "600 K": 1.0}}, "dielectric_response": {"method": "Perturbation theory in r²SCAN+rVV10 by our DFT code, on a shifted 2×2×2 mesh, with the ions' part from the harmonic modes at Γ. One soft mode can dominate that part in a cell.", "known_error": "These weren't themselves checked against measurements. In 356 oxide cells both constants were a median 2% above those of a method in VASP, whose static constant erred by about 25% against measured oxides. That one was 1.6 to 1.8 times too high for five of nine films with much La or Zr, and only 0.4 to 0.6 of the four highest measured constants, those of Nb₂O₅, SrTa₂O₆, LaLuO₃ and a bismuth borate.", "electronic_dielectric_constant": 4.38, "static_dielectric_constant": 18.5, "mean_born_charges_e": {"Al": 2.92, "Hf": 4.97, "O": -2.47, "Zr": 5.04}}, "run_times": ["r²SCAN+rVV10 relaxation, perturbation theory with a field and Allen–Feldman sums in our DFT code (101 atoms): 805 s on 16 vCPUs (AMD EPYC)."]}